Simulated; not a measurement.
{"formula": "SrCu2Ga5", "space_group": "Immm", "property": "surface energy and work function", "of": {"face": "(1 0 3)", "termination": "Cu, with 2 Ga at 0.59 Å beneath it as cut"}, "method": {"name": "r²SCAN on a slab", "program": "dft", "known_error": "In our r²SCAN tests, work functions were 0.2 eV too low on average and up to 0.7 (37 faces of 16 crystals), and five elements' mean surface energies within 21% of measurement; compounds' are untested."}, "notes": ["The surface stress is rough: in our test on one face of a metal, it went from 0.8 to 1.9 N/m with the mesh and the thickness.", "The cut breaks 14.4 Ga–Ga (2.85 to 2.98 Å), 14.4 Sr–Ga (3.35 to 3.70 Å), 10.8 Cu–Ga (2.38 to 2.59 Å) and 3.6 Sr–Cu (3.27 Å) bonds per nm², for the two new faces together.", "The slab is bare and stoichiometric. A learned potential (PET-OMat) chose its cut and starting positions, from which r²SCAN relaxed it. A reconstruction may have been missed, and no other thickness was tried."], "values": {"surface_energy_J_per_m2": 0.73, "work_function_eV": 3.92, "tensile_surface_stress_averaged_over_directions_N_per_m": 1.3, "outer_atoms_move_out_from_slab_middle_A": {"Cu": -0.32}}, "structure": {"cell": {"a": 4.059, "b": 7.093, "c": 9.868}, "sites": [["Sr", "2a", 0, 0, 0], ["Cu", "4j", 0.5, 0, 0.2592], ["Ga", "2d", 0.5, 0, 0.5], ["Ga", "8l", 0, 0.1894, 0.3491]], "relaxed_in": "r²SCAN", "starting_structure": "a calculated one from the Alexandria database", "slab": {"atoms": 40, "thickness_A": 12.8, "surface_cell": {"a": 7.09, "b": 8.6, "gamma": 114.3}}}, "ground_state": {"method": "r²SCAN", "program": "dft", "energy_above_hull_meV_per_atom": 43, "magnetic_order": "none"}, "notes_on_the_results": {"notes": ["The remaining notes are on the crystal's structure and ground state.", "The crystal's relaxation began in space group C2/m with 8 atoms in the primitive cell, and ended within 0.03 Å of the higher symmetry of space group Immm."]}, "run_times": {"this_property": ["The learned potential PET-OMat, first guess at the structure, which DFT may not use (8 atoms): 10 s on 4 vCPUs (AMD EPYC).", "The learned potential PET-OMat, screening and relaxations of candidate slabs, 3 runs (at most 112 atoms): from 25 s (1 face) to 5.8 min (13 faces) on 16 vCPUs, summing to 7.1 min.", "r²SCAN relaxation in a fixed cell, 4 runs (cell with vacuum, 5 steps): from 67 s (48 atoms, 30 k-points) to 1.9 min (40 atoms, 36 k-points) on 16 vCPUs, summing to 6.0 min.", "r²SCAN single point, 8 runs: from 11 s (8 atoms, 1,536 k-points) to 2.4 min (48 atoms, 63 k-points, cell with vacuum) on 16 vCPUs, summing to 10 min.", "Together these used 6.2 vCPU-hours.", "These runs were for 4 cuts of its faces together."]}}